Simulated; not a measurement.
{"title": "On fluorinated rutile SnO₂(110), with 9.3 F per nm², one Sn atom takes 3 OCH₃ in exchange for the surface's halide", "sort": "ligand exchange", "process": "A model of a step in thermal atomic layer etching. Materials and reagents are varied systematically, so this pair needn't be a known or workable etch.", "surface": "fluorinated rutile SnO₂(110), with 9.3 F per nm². The reacting atom is one of the top Sn atoms, chosen for its bonds to F. It starts with 5 O and 1 F as neighbours, of which 1 F is terminal.", "notation": "Each energy is that of its equation's right side less the left, so it's negative where energy is released. What isn't in square brackets is a gas.", "series": [{"series": "On fluorides and fluorinated surfaces, a metal atom takes 3 OCH₃ in exchange for the surface's halide", "what_changes": "the surface", "here": "fluorinated rutile SnO₂(110), with 9.3 F per nm²"}, {"series": "On fluorinated rutile SnO₂(110), with 9.3 F per nm², one Sn atom takes 3 of an anionic ligand in exchange for the surface's halide", "what_changes": "the ligand", "here": "OCH₃"}, {"series": "On fluorinated rutile SnO₂(110), with 9.3 F per nm², one Sn atom takes one OCH₃ after another", "what_changes": "their number", "here": 3}], "method": {"slab": "The slab was cut from the bulk crystal, with 4 trilayers, of which the lowest 2 are held. Some of the top layer's O were each exchanged for two F, at places that were sought with the learned potential PET-MAD and ranked in r²SCAN+rVV10. Its back has the same ending, which is held too. For this record DFT relaxed all but the 78 held atoms of the slab's 156 (Sn₄₈O₈₄F₂₄), in a periodic cell of 11.71 by 11.71 Å at 70° (1.29 nm²) that is 35 Å high.", "dft": "Plane-wave PAW DFT in our DFT code, with a cutoff of 570 eV (around which the plane waves fade out), the Γ point alone, Gaussian smearing of 0.02 eV and a dipole correction. Each gas is one molecule in a box, at the same cutoff. Structures were converged on r²SCAN+rVV10's own forces, to 0.03 eV/Å unless a doubt says otherwise, by our optimiser, in which a learned potential only chooses the next point. Each energy is then a single point with a search for lower electronic states, magnetic ones included. The values in HSE06-D3(BJ), rev-vdW-DF2, RPBE and ωB97M-V are such single points on r²SCAN+rVV10's structures, and not those methods' own minima or saddles. RPBE has no dispersion term, so can put a state that dispersion binds, as it does a large adsorbed molecule, far too high.", "search": "Each changed surface was searched with the potential PET-MAD-S 1.6, learned from r²SCAN without spin, with D3(BJ) added, in 432 to 768 relaxations from random starts, short hot dynamics, ligands placed anew and hops of anions. Only forms in which every ligand is whole and bonded to the reacting atom, and no other metal atom has moved by over 1.6 Å, were counted. Those counts include a deeper search, from new starts and with more moves of anions, for the surface with 2 OCH₃ on its Sn atom and 2 F fewer, the surface with 3 OCH₃ on its Sn atom and 3 F fewer and the surface without its Sn atom and 4 F. The vacancy was also searched without the limit on moves, which gained 0.1 eV at most. More starts were then made from these states' forms and their relatives' (with other ligands, or more or fewer, on this slab or a like one), and most were first relaxed and ranked with a second learned potential. Such a start led DFT to the given form of [the surface with 2 OCH₃ on its Sn atom and 2 F fewer] and [the surface with 3 OCH₃ on its Sn atom and 3 F fewer]. This record's counts and times leave out that ranking, and the starts that weren't kept. Molecules' shapes and spins were searched with the learned potential OrbMol-v2. DFT relaxed the lowest one or few of each, and its own lowest is given. A lower form may exist."}, "known_errors": ["This sort missed our check against the temperatures at which chlorosilanes and TiCl₄ begin to etch fluoride powders, which tests only an order. Over 17 cases, the energy of an atom's whole removal from one flat face in r²SCAN+rVV10 put 28 of 38 like pairs (74%) in the measured order, where the mark was 75% and chance gives 50%. Those cases rest on seven slabs, and no other ligand or sort of surface was tested.", "A search with twice the effort and another seed led DFT to a form of one of the changed surfaces over 0.1 eV lower in 11 of 46 repeated cases (by up to 1.33 eV). Those repeats were made without any deeper search. On halides, slabs with 1.5 to 2.1 times the atoms changed 12 cases' energies by 0.076 eV on average (2.1% of their mean size), and by at most 0.22. VASP, on the same structures and where it found the same total moments, changed 26 cases' energies by 0.035 eV on average (1.3% of their mean size), and by at most 0.18. A finer k-mesh changed 24 cases' energies by 0.007 eV on average (0.2% of their mean size), and by at most 0.08.", "With two or more ligands on the atom, one search alone can miss a far lower form. ", "Molecules and crystals passed our check of the changes between like cases, against measured or tabulated enthalpies, which include the vibrations that these energies lack. r²SCAN+rVV10's mean errors, with their shares of the enthalpies' mean size, were 0.17 eV (5%) for 19 sublimations of halides, 0.10 eV (9%) for 13 gaseous dimers and adducts, 0.31 eV (33%) for 9 gas reactions that each exchange two to four F for Cl (half of it from InF₃ alone) and 0.33 eV (35%) for 4 reactions that form gaseous acetylacetonates. In the first two groups its values mostly lie above the enthalpies. On r²SCAN+rVV10's structures the four shares were 4, 8, 50 and 52% in HSE06-D3(BJ); 11, 10, 39 and 46% in rev-vdW-DF2; 43, 42, 41 and 53% in RPBE; 4, 5, 35 and 24% in ωB97M-V.", "Energies are electronic ones, extrapolated to no smearing, with no zero-point, thermal or entropy terms and no spin–orbit coupling. They hold for this slab and coverage, and the slab's size wasn't varied for this case.", "These are differences between minima. No barrier was calculated, nor any decomposition of the ligands, and each gas is the one written molecule, though some would condense or form larger ones."], "doubts": ["Binding on this face changes with the number of layers. On the bare slab, split water is bound about 0.1 eV (6%) more weakly than with five or six."], "values": [{"quantity": "energy to take up the last ligand from its acid", "definition": "[the surface with 2 OCH₃ on its Sn atom and 2 F fewer] + CH₃OH → [the surface with 3 OCH₃ on its Sn atom and 3 F fewer] + HF", "eV": {"r²SCAN+rVV10": 1.13, "HSE06-D3(BJ)": 0.91, "rev-vdW-DF2": 0.66, "RPBE": -0.16}, "agreement": "The 3 methods with dispersion agree on the sign, and span 0.47 eV, or 42% of r²SCAN+rVV10's value. RPBE, without dispersion, has the opposite sign to r²SCAN+rVV10."}, {"quantity": "energy for the atom to leave with its ligands", "definition": "[the surface with 3 OCH₃ on its Sn atom and 3 F fewer] → [the surface without its Sn atom and 4 F] + SnF(OCH₃)₃", "eV": {"r²SCAN+rVV10": 3.88, "HSE06-D3(BJ)": 3.82, "rev-vdW-DF2": 3.12, "RPBE": 1.22, "ωB97M-V": 3.91}, "agreement": "The 4 methods with dispersion agree on the sign, and span 0.79 eV, or 20% of r²SCAN+rVV10's value. RPBE, without dispersion, has the same sign as r²SCAN+rVV10."}, {"quantity": "energy for the atom to leave as its plain halide", "definition": "[the starting surface] → [the surface without its Sn atom and 4 F] + SnF₄", "eV": {"r²SCAN+rVV10": 5.96, "HSE06-D3(BJ)": 5.73, "rev-vdW-DF2": 4.69, "RPBE": 2.67, "ωB97M-V": 5.98}, "agreement": "The 4 methods with dispersion agree on the sign, and span 1.29 eV, or 22% of r²SCAN+rVV10's value. RPBE, without dispersion, has the same sign as r²SCAN+rVV10."}, {"quantity": "energy of the whole removal from this site", "definition": "[the starting surface] + 3 CH₃OH → [the surface without its Sn atom and 4 F] + SnF(OCH₃)₃ + 3 HF", "eV": {"r²SCAN+rVV10": 6.8, "HSE06-D3(BJ)": 6.49, "rev-vdW-DF2": 5.42, "RPBE": 3.65, "ωB97M-V": 6.78}, "agreement": "The 4 methods with dispersion agree on the sign, and span 1.38 eV, or 20% of r²SCAN+rVV10's value. RPBE, without dispersion, has the same sign as r²SCAN+rVV10."}, {"quantity": "energy to take up the last ligand from another reagent", "definition": "[the surface with 2 OCH₃ on its Sn atom and 2 F fewer] + Si(CH₃)₃(OCH₃) → [the surface with 3 OCH₃ on its Sn atom and 3 F fewer] + SiF(CH₃)₃", "eV": {"r²SCAN+rVV10": 0.59, "HSE06-D3(BJ)": 0.4, "rev-vdW-DF2": 0.16, "RPBE": -0.77}, "agreement": "The 3 methods with dispersion agree on the sign, and span 0.43 eV, or 73% of r²SCAN+rVV10's value. RPBE, without dispersion, has the opposite sign to r²SCAN+rVV10."}, {"quantity": "energy of the whole removal from this site by that reagent", "definition": "[the starting surface] + 3 Si(CH₃)₃(OCH₃) → [the surface without its Sn atom and 4 F] + SnF(OCH₃)₃ + 3 SiF(CH₃)₃", "eV": {"r²SCAN+rVV10": 5.16, "HSE06-D3(BJ)": 4.97, "rev-vdW-DF2": 3.91, "RPBE": 1.81, "ωB97M-V": 5.23}, "agreement": "The 4 methods with dispersion agree on the sign, and span 1.32 eV, or 26% of r²SCAN+rVV10's value. RPBE, without dispersion, has the same sign as r²SCAN+rVV10."}], "notes": ["In the search for the surface with 2 OCH₃ on its Sn atom and 2 F fewer, the learned potential met a form 2.02 eV below the given one, in which a ligand was no longer bonded to the reacting atom, and which DFT didn't calculate. That form was passed over, so the state may be metastable.", "With 2 OCH₃, 1 of the surface's own O has changed site. That state's energy includes this, on which the methods can differ much.", "In the search for the surface with 3 OCH₃ on its Sn atom and 3 F fewer, the learned potential met a form 2.78 eV below the given one, in which a ligand was no longer bonded to the reacting atom, and which DFT didn't calculate. That form was passed over, so the state may be metastable.", "With 3 OCH₃, 2 of the surface's own O have changed site. That state's energy includes this, on which the methods can differ much.", "With 3 OCH₃, the Sn atom has moved 2.5 Å from its site, and is already partly removed."], "states": {"about": "All of these are r²SCAN+rVV10's, unless a key names another method. An atom's number is its place in the cell, and a bonded neighbour is any atom within about 1.3 times the sum of the covalent radii. A slab's gap and edges are those of the whole thin slab at its k-points, surface states and underside included, so they aren't the material's own. Where a molecule has no bound empty level, its LUMO is a state of its box. The dipole is the whole cell's, and is positive where its positive end is on top. Numbers differ from state to state. Positions are those of the reacting atom, its ligands and their bonded neighbours, or of the atoms around a vacancy, with the vacuum along +z.", "each": [{"state": "the starting surface", "formula": "Sn₄₈O₈₄F₂₄", "bonded_neighbours_Å": {"Sn139": "F151 1.90, O109 2.09, O123 2.09, O131 2.09, O127 2.09, O121 2.09"}, "bonds_that_tie_it_to_the_surface_Å": {"Sn139": [2.09, 2.09, 2.09, 2.09, 2.09]}, "bader_charges_e": {"Sn139": 2.65}, "gap_eV": {"r²SCAN+rVV10": 2.17, "HSE06-D3(BJ)": 3.29}, "band_edges_from_the_vacuum_eV": {"r²SCAN+rVV10": {"highest_filled": -9.93, "lowest_empty": -7.76}, "HSE06-D3(BJ)": {"highest_filled": -10.93, "lowest_empty": -7.64}}, "dipole_e_Å": -0.01, "positions_Å": "O109 7.16 0.92 16.07; O121 9.24 0.74 18.04; O123 6.62 -1.09 18.04; O127 5.08 1.10 18.04; O131 7.70 2.94 18.04; Sn139 7.16 0.92 18.15; F151 7.16 0.92 20.05"}, {"state": "the surface with 2 OCH₃ on its Sn atom and 2 F fewer", "formula": "Sn₄₈C₂H₆O₈₆F₂₂", "other_starts_relaxed_by_dft_lie_higher_by_eV": [0.11, 1.15, 1.15], "bonded_neighbours_Å": {"Sn139": "O155 1.95, O127 2.07, O123 2.07, O121 2.09, O109 2.11, O160 2.35"}, "bonds_that_tie_it_to_the_surface_Å": {"Sn139": [2.07, 2.07, 2.09, 2.11]}, "ligands'_bonds_to_metal_atoms_Å": ["OCH₃: O155–Sn139 1.95", "OCH₃: O160–Sn136 2.25, O160–Sn139 2.35, O160–Sn144 2.18"], "rise_from_its_starting_place_Å": 0.08, "bader_charges_e": {"Sn139": 2.54, "O155": -1.16, "O160": -1.2, "sum over the ligands": -1.15}, "gap_eV": {"r²SCAN+rVV10": 0.8, "HSE06-D3(BJ)": 1.79}, "dipole_e_Å": 0.61}, {"state": "the surface with 3 OCH₃ on its Sn atom and 3 F fewer", "formula": "Sn₄₈C₃H₉O₈₇F₂₁", "other_starts_relaxed_by_dft_lie_higher_by_eV": [0.29, 0.29, 0.29], "bonded_neighbours_Å": {"Sn139": "O154 1.93, O164 1.94, O127 2.08, O123 2.14, O159 2.16"}, "bonds_that_tie_it_to_the_surface_Å": {"Sn139": [2.08, 2.14]}, "ligands'_bonds_to_metal_atoms_Å": ["OCH₃: O154–Sn139 1.93", "OCH₃: O159–Sn139 2.16, O159–Sn140 2.05", "OCH₃: O164–Sn139 1.94"], "rise_from_its_starting_place_Å": 1.97, "bader_charges_e": {"Sn139": 2.48, "O154": -1.14, "O159": -1.22, "O164": -1.15, "sum over the ligands": -1.71}, "gap_eV": {"r²SCAN+rVV10": 1.2, "HSE06-D3(BJ)": 2.21}, "band_edges_from_the_vacuum_eV": {"r²SCAN+rVV10": {"highest_filled": -7.16, "lowest_empty": -5.96}, "HSE06-D3(BJ)": {"highest_filled": -8.01, "lowest_empty": -5.8}}, "dipole_e_Å": 1.31, "positions_Å": "O123 5.27 3.44 19.32; O127 4.95 1.12 18.20; Sn139 5.67 1.51 20.12; Sn140 4.47 -0.84 18.11; O154 7.43 0.76 20.42; C155 8.41 1.39 21.22; H156 8.71 2.37 20.82; H157 9.28 0.73 21.24; H158 8.06 1.55 22.25; O159 4.79 -0.47 20.10; C160 4.93 -1.41 21.18; H161 4.70 -0.88 22.10; H162 5.95 -1.80 21.21; H163 4.21 -2.22 21.04; O164 4.82 1.91 21.82; C165 4.06 3.10 22.06; H166 4.65 4.01 21.89; H167 3.76 3.06 23.11; H168 3.17 3.15 21.44"}, {"state": "CH₃OH", "formula": "CH₄O", "bonded_neighbours_Å": {"H1": "O2 0.96"}, "bader_charges_e": {"H1": 0.56, "O2": -1.11}}, {"state": "HF", "formula": "HF", "bonded_neighbours_Å": {"H1": "F2 0.92"}, "bader_charges_e": {"H1": 0.72, "F2": -0.72}}, {"state": "the surface without its Sn atom and 4 F", "formula": "Sn₄₇O₈₄F₂₀", "other_starts_relaxed_by_dft_lie_higher_by_eV": [0.21, 0.46], "bonded_neighbours_Å": {"O109": "Sn85 1.97, Sn90 1.98", "O121": "Sn135 1.94, Sn143 1.95", "O131": "Sn136 1.94, Sn143 1.95", "O123": "Sn139 1.95, Sn133 1.95", "O127": "Sn139 1.95, Sn134 1.95", "Sn139": "O123 1.95, O127 1.95, O110 2.01, O126 2.16, O129 2.16", "Sn143": "O131 1.95, O121 1.95, O111 2.01, O122 2.11, O132 2.11", "Sn133": "O123 1.95, O128 2.04, O117 2.05, O115 2.06, F144 2.09, F149 2.15"}, "gap_eV": {"r²SCAN+rVV10": 1.68, "HSE06-D3(BJ)": 2.74}, "dipole_e_Å": 1.01, "positions_Å": "O109 7.17 0.92 16.01; O121 9.44 0.78 18.42; O123 6.51 -1.29 18.44; O127 4.86 1.07 18.44; O131 7.81 3.11 18.42; Sn133 7.75 -2.73 18.02; Sn139 4.66 -0.83 18.03; Sn143 9.67 2.67 18.02"}, {"state": "SnF(OCH₃)₃", "formula": "SnC₃H₉O₃F", "other_starts_relaxed_by_dft_lie_higher_by_eV": [0.04], "bonded_neighbours_Å": {"Sn1": "F2 1.93, O8 1.94, O13 1.94, O3 1.94"}, "bader_charges_e": {"Sn1": 2.49, "F2": -0.73, "O3": -1.15, "O8": -1.15, "O13": -1.15}, "homo_lumo_gap_eV": {"r²SCAN+rVV10": 4.39, "HSE06-D3(BJ)": 5.61}, "positions_Å": "Sn1 9.95 9.48 7.64; F2 9.50 8.94 9.44; O3 8.34 9.39 6.57; C4 7.17 10.08 7.03; H5 6.37 9.85 6.32; H6 7.32 11.17 7.04; H7 6.87 9.75 8.02; O8 11.29 8.24 6.98; C9 11.01 6.84 7.00; H10 11.90 6.33 6.64; H11 10.80 6.49 8.02; H12 10.17 6.59 6.35; O13 10.64 11.29 7.74; C14 11.68 11.58 8.68; H15 11.86 12.65 8.63; H16 12.61 11.06 8.43; H17 11.39 11.32 9.70"}, {"state": "SnF₄", "formula": "SnF₄", "bonded_neighbours_Å": {"Sn1": "F5 1.88, F4 1.88, F2 1.88, F3 1.88"}, "bader_charges_e": {"Sn1": 2.72, "F5": -0.68}}, {"state": "Si(CH₃)₃(OCH₃)", "formula": "SiC₄H₁₂O", "bonded_neighbours_Å": {"Si1": "O14 1.65, C6 1.86, C10 1.87, C2 1.87"}, "bader_charges_e": {"Si1": 3.05, "C10": -0.73, "O14": -1.42}}, {"state": "SiF(CH₃)₃", "formula": "SiC₃H₉F", "bonded_neighbours_Å": {"Si1": "F2 1.61, C11 1.86, C3 1.86, C7 1.86"}, "bader_charges_e": {"Si1": 3.06, "F2": -0.88, "C11": -0.75}}]}, "run_times": ["r²SCAN+rVV10 relaxation in our DFT code, with the learned potential PET-MAD choosing the steps, 15 runs (151 to 168 atoms): 72 to 777 s each on 16 vCPUs (AMD EPYC, AMD EPYC 9755, Intel Xeon, Intel Xeon 6975P-C).", "r²SCAN+rVV10 single point in our DFT code, with a search for lower electronic states, 15 runs (151 to 168 atoms): 98 to 289 s each on 16 vCPUs (AMD EPYC, AMD EPYC 9755, Intel Xeon, Intel Xeon Platinum 8488C).", "search for low forms with the learned potential PET-MAD and D3(BJ), 9 runs (151 to 168 atoms): 1,582 to 5,797 s each on 16 vCPUs (AMD EPYC, Intel Xeon).", "search for low forms with the learned potential PET-MAD and D3(BJ) (156 atoms): 2,001 s on 32 vCPUs (Intel Xeon).", "rev-vdW-DF2 single point in our DFT code, with a search for lower electronic states, 5 runs (151 to 168 atoms): 67 to 274 s each on 16 vCPUs (AMD EPYC, AMD EPYC 9755, Intel Xeon).", "RPBE single point in our DFT code, with a search for lower electronic states, 5 runs (151 to 168 atoms): 55 to 162 s each on 16 vCPUs (AMD EPYC, AMD EPYC 9755, Intel Xeon).", "HSE06-D3(BJ) single point in our DFT code, with a search for lower electronic states (156 atoms): 15 s on one H200.", "ωB97M-V single point in our DFT code, with a search for lower electronic states (156 atoms): 35 s on one H200.", "HSE06-D3(BJ) single point in our DFT code, with a search for lower electronic states, 2 runs (164 to 168 atoms): 22 to 28 s each on one H100.", "ωB97M-V single point in our DFT code, with a search for lower electronic states (168 atoms): 41 s on one H100.", "search for a molecule's low forms with the learned potential OrbMol-v2, 6 runs (2 to 18 atoms): 9 to 76 s each on 8 vCPUs (AMD EPYC, Intel Xeon).", "r²SCAN+rVV10 relaxation of a molecule in our DFT code, with the learned potential OrbMol-v2 choosing the steps, 7 runs (2 to 18 atoms): 12 to 58 s each on 16 vCPUs (AMD EPYC, Intel Xeon).", "r²SCAN+rVV10 single point of a molecule in our DFT code, with a search for lower electronic states, 5 runs (2 to 18 atoms): 32 to 57 s each on 8 vCPUs (AMD EPYC).", "rev-vdW-DF2 single point of a molecule in our DFT code, with a search for lower electronic states, 5 runs (2 to 18 atoms): 18 to 36 s each on 8 vCPUs (AMD EPYC).", "RPBE single point of a molecule in our DFT code, with a search for lower electronic states, 5 runs (2 to 18 atoms): 9 to 18 s each on 8 vCPUs (AMD EPYC).", "HSE06-D3(BJ) single point of a molecule in our DFT code, with a search for lower electronic states, 3 runs (2 to 14 atoms): 19 to 38 s each on 8 vCPUs (AMD EPYC).", "ωB97M-V single point of a molecule in our DFT code, with a search for lower electronic states, 2 runs (2 to 6 atoms): 66 to 80 s each on 8 vCPUs (AMD EPYC).", "HSE06-D3(BJ) single point in our DFT code, with a search for lower electronic states, 2 runs (151 atoms): 732 to 964 s each on 16 vCPUs (AMD EPYC, Intel Xeon).", "ωB97M-V single point in our DFT code, with a search for lower electronic states, 2 runs (151 atoms): 1,204 to 1,850 s each on 16 vCPUs (AMD EPYC, Intel Xeon).", "r²SCAN+rVV10 single point of a molecule in our DFT code, with a search for lower electronic states, 2 runs (17 atoms): 64 to 103 s each on 16 vCPUs (AMD EPYC 9755, Intel Xeon).", "rev-vdW-DF2 single point of a molecule in our DFT code, with a search for lower electronic states (17 atoms): 45 s on 16 vCPUs (Intel Xeon).", "RPBE single point of a molecule in our DFT code, with a search for lower electronic states (17 atoms): 18 s on 16 vCPUs (AMD EPYC).", "HSE06-D3(BJ) single point of a molecule in our DFT code, with a search for lower electronic states (17 atoms): 13 s on one H100.", "ωB97M-V single point of a molecule in our DFT code, with a search for lower electronic states (17 atoms): 20 s on one H100.", "HSE06-D3(BJ) single point of a molecule in our DFT code, with a search for lower electronic states, 2 runs (5 to 18 atoms): 10 s each on one H200.", "ωB97M-V single point of a molecule in our DFT code, with a search for lower electronic states, 3 runs (5 to 18 atoms): 13 to 20 s each on one H200.", "a run of our DFT code that needed more memory (14 atoms): 55 s on 8 vCPUs (AMD EPYC)."]}